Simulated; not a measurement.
{"formula": "MnS", "space_group": "P6_3mc", "property": "dielectric response", "method": {"name": "r²SCAN finite displacements for the vibrations and the Born charges, by forces and Berry phases, and HSE06 perturbation theory for the electronic permittivity, at 0 K, in its magnetic order and averaged over that order's domains", "program": "dft", "known_error": "In our tests of this method on magnetic insulators in which HSE06 gave a value, most of them with a U, the electronic permittivity was typically 5% from the measured one (12 crystals, whose mean errors reached 10%), and the static one typically 7% (15, many measured at room temperature, whose mean errors reached 21%)."}, "notes": ["Perturbation theory here doesn't take r²SCAN with spin, so the electronic permittivity is HSE06's, on the same structure.", "The indices and the reflectance, at normal incidence, hold well below the gap and above the vibrations, and the polarisability is by Clausius and Mossotti's relation. A single permittivity is a mean over directions, and the single index and the reflectance follow from the mean electronic permittivity. The principal indices are listed lowest first, and the birefringence is their spread.", "Tensors have x along a and y in the plane of a and b, and a Born tensor is that of the atom at its site's listed position, with a row for each direction of the field.", "The listed frequencies are harmonic, at Γ and transverse, with each degenerate set given once. Stability away from Γ wasn't calculated.", "The static permittivity is for a cell that keeps its shape, so it leaves out any part from a piezoelectric strain.", "The remaining notes are on the crystal's structure and ground state.", "r²SCAN can choose the wrong magnetic order, or give one to a crystal that really has none."], "caution": "The crystal's structure or ground state is in some doubt; see the notes after the results.", "structure": {"cell": {"a": 3.92, "c": 6.426}, "sites": [["Mn", "2b", "1/3", "2/3", 0], ["S", "2b", "1/3", "2/3", 0.3744]], "relaxed_in": "r²SCAN", "starting_structure": "a calculated one from the Materials Project"}, "values": {"static_permittivity": 7.61, "electronic_permittivity": 5.02, "ionic_permittivity": 2.59, "refractive_index": 2.24, "principal_refractive_indices": [2.232, 2.232, 2.258], "birefringence": 0.026, "reflectance_below_the_gap": 0.147, "electronic_polarisability_Å3_per_formula_unit": 5.85, "static_permittivity_tensor": [[7.43, 0, 0], [0, 7.43, 0], [0, 0, 7.95]], "electronic_permittivity_tensor": [[4.98, 0, 0], [0, 4.98, 0], [0, 0, 5.1]], "born_charges_e": [{"site": "Mn", "mean": 1.91, "tensor": [[1.87, 0, 0], [0, 1.87, 0], [0, 0, 1.98]]}, {"site": "S", "mean": -1.91, "tensor": [[-1.87, 0, 0], [0, -1.87, 0], [0, 0, -1.98]]}], "infrared_active_frequencies_cm-1": [280, 285], "permittivity_that_each_adds": [0.95, 1.64], "other_optical_frequencies_cm-1": [63, 190, 287, 304], "highest_polar_longitudinal_frequency_cm-1": 350}, "measured": ["Measured: electronic permittivity 6 (γ).", "Measured on MnS (rock salt, Fm-3m): highest zone-centre phonon 185 cm⁻¹ (infrared reflectance).", "Measured: refractive index 2.45 (wurtzite, at 589 nm, average over directions).", "Measured: refractive index 2.45 (wurtzite, at 589 nm, mean over directions).", "Measured: static permittivity 8.2 (γ)."], "ground_state": {"method": "r²SCAN", "program": "dft", "energy_above_hull_meV_per_atom": 0, "magnetic_order": "antiferromagnetic"}, "notes_on_the_results": {"notes": ["Of the 2.59 that the ions add to the mean permittivity, 1.64 comes from the vibration at 285 cm⁻¹ (kinetic energy 63% S and 37% Mn) and 0.95 from that at 280 cm⁻¹ (63% S and 37% Mn). The polar vibrations' mean frequency, weighted by what each adds and taken over inverse squares, is 283 cm⁻¹.", "The lowest optical vibration's kinetic energy is 68% Mn and 32% S, and the highest one's 88% S and 12% Mn.", "For comparison, the crystal was relaxed again and calculated wholly in PBEsol, with a U of 3.9 eV on Mn. Its volume there is 3.3% larger. Its gap on the k-mesh is then 2.95 eV. That gives a mean electronic permittivity of 5.33 and a static one of 7.88, with the lowest vibration at 60 cm⁻¹. That relaxation, and any run in PBEsol with phonons or Berry phases, count in this record's times, but not in its values.", "The remaining notes are on the crystal's structure and ground state.", "In its magnetic order, a distortion strains the crystal by up to 0.3%, which is averaged out in the structure that is given.", "Without a U, the gap in r²SCAN of a compound with moments on an open d shell can be several times too narrow."]}, "run_times": {"this_property": ["r²SCAN finite-difference Γ-point phonons with their ground state (16 atoms, 48 k-points, spin-polarised): 2.7 min on 16 vCPUs (AMD EPYC).", "r²SCAN single point with Berry-phase polarisation, 13 runs (16 atoms, 100 k-points, spin-polarised): 12 to 27 s each on 16 vCPUs (AMD EPYC), summing to 5.2 min.", "HSE06 single point (16 atoms, 3×3×3 k-mesh, spin-polarised): 36 s on 16 vCPUs (AMD EPYC).", "HSE06 DFPT permittivity and Born charges with their ground state (16 atoms, 3×3×3 k-mesh, further k-points of its own for the field's response, spin-polarised): 4.5 min on 32 vCPUs (AMD EPYC).", "PBEsol+U single point, 2 runs (16 atoms, spin-polarised): 14 s (36 k-points) and 26 s (120 k-points) on 4 vCPUs (AMD EPYC).", "PBEsol+U relaxation (16 atoms, 36 k-points, spin-polarised, 5 steps): 9 s on 16 vCPUs (AMD EPYC).", "PBEsol+U single point with band energies, 2 runs (16 atoms, 120 k-points, spin-polarised): 7 s (bands at 8 k-points) and 24 s (bands at 66 k-points) on 16 vCPUs (AMD EPYC).", "PBEsol+U DFPT Γ-point phonons, permittivity and Born charges with their ground state (16 atoms, 48 k-points, further k-points of its own for the field's response, spin-polarised): 1.8 min on 16 vCPUs (AMD EPYC).", "Together these used 5.4 vCPU-hours."]}}